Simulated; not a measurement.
{"material": "amorphous Sb₁₅Se₅₁S₃₄", "nominal_atomic_percent": {"S": 34.0, "Sb": 15.0, "Se": 51.0}, "how_its_cells_were_made": "A learned potential (a NEP) cooled 6 melts of about 100 atoms (starting temperature 1200 K) at 0.7 K/ps, under 0.3 GPa, and another, PET-MAD, annealed them. VASP, in r²SCAN+rVV10 without spin, then relaxed each glass's atoms and volume at 0 K. The melts were cooled under a load, which was chosen to bring six trial glasses near their measured densities. So fast a quench leaves more disorder than a real glass has, and the composition may really crystallise or unmix.", "cell": "Number 6 of 6. One cell's values scatter about the glass's.", "atoms_in_the_cell": {"S": 35, "Sb": 16, "Se": 53}, "structure": {"method": "A learned potential's quench, last relaxed in r²SCAN+rVV10 by our DFT code.", "cubic_cell_side_angstrom": 14.472, "positions_angstrom": {"S": [[6.31, 3.84, 4.07], [2.84, 0.93, 14.24], [12.56, 1.75, 12.62], [7.75, 8.26, 0.29], [3.69, 0.2, 1.53], [0.81, 3.3, 2.24], [9.12, 13.1, 0.72], [13.31, 3.77, 7.77], [1.58, 9.02, 12.82], [11.81, 11.85, 9.33], [9.18, 8.08, 9.21], [2.94, 6.08, 0.8], [10.69, 13.9, 14.11], [3.56, 1.67, 6.68], [12.35, 5.55, 7.81], [4.39, 2.83, 9.54], [14.23, 1.95, 13.74], [12.34, 1.11, 2.53], [0.76, 11.7, 10.34], [13.41, 8.03, 5.69], [11.15, 10.51, 5.04], [1.31, 0.43, 4.32], [11.87, 11.32, 1.79], [9.51, 3.76, 6.25], [0.84, 7.43, 5.35], [12.86, 2.56, 10.76], [5.29, 11.97, 12.51], [7.42, 14.02, 0.07], [12.02, 4.3, 0.97], [7.55, 4.72, 9.4], [2.69, 10.49, 6.65], [8.35, 4.97, 13.82], [1.23, 5.3, 9.85], [12.52, 8.42, 9.91], [13.89, 0.72, 7.09]], "Sb": [[9.37, 2.69, 13.7], [9.48, 3.16, 9.77], [8.51, 4.35, 3.11], [2.67, 14.01, 7.58], [12.71, 12.23, 3.88], [14.34, 4.34, 0.2], [10.62, 9.49, 2.88], [3.16, 3.98, 2.13], [11.21, 6.6, 0.54], [0.04, 8.87, 0.31], [4.4, 4.67, 11.15], [5.39, 6.12, 4.22], [1.85, 11.45, 12.61], [8.55, 6.16, 6.59], [5.65, 10.06, 4.74], [6.12, 3.35, 7.89]], "Se": [[3.07, 5.03, 4.53], [7.71, 1.19, 8.09], [10.63, 0.11, 3.32], [7.43, 1.66, 0.82], [1.08, 4.0, 8.06], [1.9, 4.17, 11.64], [13.01, 7.36, 13.27], [4.3, 9.18, 10.51], [10.39, 8.92, 12.21], [8.65, 9.64, 10.72], [6.21, 10.16, 13.62], [10.34, 4.98, 11.56], [3.8, 9.55, 2.98], [1.17, 6.98, 1.82], [1.54, 9.36, 8.18], [8.45, 1.57, 11.5], [12.25, 9.67, 8.31], [11.0, 12.8, 12.2], [12.49, 7.63, 2.58], [11.73, 1.05, 7.22], [6.43, 13.9, 4.48], [9.42, 9.55, 14.31], [1.35, 11.79, 5.5], [6.97, 4.82, 1.07], [4.44, 1.13, 12.76], [9.99, 12.58, 8.5], [5.95, 6.42, 6.79], [9.88, 9.2, 7.48], [8.61, 6.8, 4.03], [8.41, 1.88, 5.92], [1.76, 7.18, 7.37], [13.82, 14.15, 1.95], [12.4, 11.01, 12.88], [14.24, 12.23, 13.92], [2.47, 12.89, 1.99], [0.41, 10.69, 3.62], [0.01, 1.93, 5.25], [5.84, 9.88, 8.81], [0.09, 13.75, 10.49], [7.36, 10.88, 2.99], [7.01, 12.61, 11.31], [12.15, 6.19, 5.68], [3.91, 11.1, 1.24], [1.98, 0.65, 9.89], [3.43, 1.17, 4.51], [5.12, 12.46, 5.81], [4.03, 13.52, 9.7], [5.27, 3.29, 13.15], [12.64, 4.75, 11.08], [8.31, 12.5, 4.43], [5.58, 8.3, 12.19], [10.74, 13.54, 6.45], [6.24, 12.22, 9.06]]}}, "density": {"method": "The volume that VASP's r²SCAN+rVV10 gave after the learned potential's quench.", "known_error": "It was about 4% under the measured density in 32 chalcogenide glasses and films.", "g_per_cm3": 3.98}, "thermal_conductivity": {"method": "Calculated by the harmonic theory of Allen and Feldman, in r²SCAN+rVV10 without spin, by our plane-wave PAW DFT code. That relaxed the cell's atoms again at its volume, to 0.003 eV/Å, and found its force constants by perturbation theory, at 300 eV and Γ. They were interpolated to 4×4×4 wavevectors. The long-ranged forces of the Born charges are left out in this cell, where the filled and empty levels at that k-point, which may be a defect's, lie within 0.5 eV, and the levels there are smeared by 0.05 eV. A mode's diffusivity sums its couplings to the others by the heat flux, and we gave that sum's delta function a Gaussian's standard deviation of 0.39 meV, which is four spacings of the lower half of the modes. The modes have Bose–Einstein statistics, and the structure is frozen at every temperature. Anharmonicity, the long free paths of sound waves, any electrons' heat and a film's interfaces are left out.", "known_error": "It usually reads low, and it failed its check on changes. For about 35 chalcogenide glasses and films at room temperature, it gave a median of about 0.75 of the measured value, and 0.6 to 1.15 for eight in ten. Most bulk selenides read about 0.7, as did Ge₂Sb₂Te₅, the best-measured film, while one laboratory's films and two Te-rich glasses mostly read high. It followed the changes among bulk Ge–Ga–Se glasses, but among like tellurides it did worse than assuming none. Other temperatures are unchecked, and many such glasses soften or crystallise below 600 K.", "at_300_k_w_per_m_k": 0.129, "along_x_y_and_z_at_300_k_w_per_m_k": [0.131, 0.115, 0.142], "by_temperature_w_per_m_k": {"100 K": 0.12, "150 K": 0.125, "200 K": 0.127, "250 K": 0.129, "300 K": 0.129, "400 K": 0.13, "500 K": 0.13, "600 K": 0.13}}, "run_times": ["r²SCAN+rVV10 relaxation, perturbation theory and Allen–Feldman sums in our DFT code (104 atoms): 1,015 s on 16 vCPUs (AMD EPYC)."]}